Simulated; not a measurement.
{"formula": "Ba2MgP2", "space_group": "Cmc2_1", "property": "Pockels effect", "method": {"name": "r²SCAN perturbation theory for χ⁽²⁾, the Raman tensors and the Born charges, and r²SCAN+rVV10 finite displacements for the vibrations at Γ, in a clamped cell at 0 K and at low optical frequency", "program": "The DFT code, with our own scripts for combining those by Veithen, Gonze and Ghosez's formula", "known_error": "In our tests on three crystals whose gaps in r²SCAN are under 1.5 eV, CdSe's r was 0.9 times the measured one, GaAs's 1.4 times, and CuCl's had the wrong sign."}, "notes": ["r is in Voigt's notation, with x, y and z along a, b and c. Symmetry gives the entries that aren't listed, and all change sign in the inverted crystal.", "Each largest value is over all polarisations of the light and directions of the field. The field's sense, which isn't given, is the one that makes r positive, and its parts' signs follow that.", "A field E changes the refractive index n by −n³rE/2.", "The remaining notes are on the crystal's structure and ground state.", "The gap in r²SCAN+rVV10 is typically 20 to 30% too narrow, by our tests."], "values": {"largest_r_pm_per_V": 4.53, "largest_n3r_pm_per_V": 99.4, "largest_n3r_over_the_permittivity_along_the_field_pm_per_V": 6.41, "of_the_largest_r": {"light_polarised": "along c", "field": "along c", "electrons_part_pm_per_V": 1.78, "ions_part_pm_per_V": 2.75, "clamped_permittivity_along_the_field": 15.5, "vibrations_that_give_most": [{"frequency_cm-1": 156, "part_pm_per_V": 1.13, "kinetic_energy": "40% on P, 35% on Mg and 25% on Ba"}, {"frequency_cm-1": 206, "part_pm_per_V": 0.69, "kinetic_energy": "79% on P and 18% on Mg"}, {"frequency_cm-1": 165, "part_pm_per_V": 0.67, "kinetic_energy": "52% on Mg and 44% on P"}]}, "r_pm_per_V": {"r33": -4.53, "r42": 2.31, "r23": 2.29, "r13": 1.64, "r51": 1.41}, "electrons_parts_pm_per_V": {"r33": -1.78, "r42": 0.57, "r23": 0.62, "r13": 0.85, "r51": 0.83}, "ions_parts_pm_per_V": {"r33": -2.75, "r42": 1.74, "r23": 1.67, "r13": 0.8, "r51": 0.58}, "refractive_indices_for_light_polarised": {"along a": 2.761, "along b": 2.685, "along c": 2.798}}, "structure": {"cell": {"a": 4.468, "b": 16.898, "c": 8.002}, "sites": [["Ba", "4a", 0, 0.0445, 0], ["Ba", "4a", 0, 0.2033, 0.3273], ["Mg", "4a", 0, 0.4074, 0.1397], ["P", "4a", 0, 0.1674, 0.7097], ["P", "4a", 0, 0.4458, 0.8061]], "relaxed_in": "r²SCAN+rVV10", "starting_structure": "a calculated one, made by putting other elements into a structure from the Materials Project or the Crystallography Open Database and relaxing it with the learned potential PET-OMat"}, "ground_state": {"method": "r²SCAN+rVV10", "program": "dft", "energy_above_hull_meV_per_atom": 0, "magnetic_order": "none"}, "notes_on_the_results": {"notes": ["The electrons' response keeps r²SCAN's own gap, which is about 1.3 eV on its k-mesh, though a mesh can miss the band edges. The cell is clamped, as above its acoustic resonances, so the part that a piezoelectric strain adds is left out.", "The product n³r is largest for about the same light and field as r.", "The ratio of n³r to the clamped permittivity along the field is largest for about the same light and field as r."]}, "run_times": {"this_property": ["r²SCAN DFPT Raman tensors and χ⁽²⁾ with their ground state (10 atoms, 75 k-points, 405-point k-mesh for the density and further k-points of its own for the field's response): 4.6 min on 16 vCPUs (AMD EPYC).", "r²SCAN+rVV10 finite-difference Γ-point phonons with their ground state (10 atoms, 80 k-points): 95 s on 16 vCPUs (AMD EPYC).", "r²SCAN DFPT permittivity and Born charges with their ground state (10 atoms, 80 k-points, further k-points of its own for the field's response): 37 s on 16 vCPUs (AMD EPYC).", "Together these used 1.8 vCPU-hours."]}}